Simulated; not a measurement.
{"formula": "Tb3Cu3Sb4", "space_group": "I-43d", "property": "point defect", "of": {"defect": "Gd on Tb's site"}, "method": {"name": "HSE06 supercell at one k-point, with the atoms held where r²SCAN left them after a search in PBEsol, and corrected for its size, with the 4f electrons of Gd held in the core, as many as Gd³⁺ has", "program": "VASP 6.6.1, with our DFT code for the band gap and the permittivities, and pydefect 0.10.1 for the correction", "known_error": "This sort of defect wasn't checked systematically, but donors' levels deeper than 0.1 eV were 0.3 eV from measured ones on average, and anion vacancies' 0.5 eV; any level at which the 4f shell of Gd gains or loses an electron is missing, and so is any charge that needs one."}, "notes": ["Charges from +2 to −2 were calculated, in a supercell of 60 atoms whose images lie 9.6 Å apart. There, at one mean-value k-point, away from Γ, VASP relaxed 15 defect structures with PBEsol, and then, with r²SCAN, the best at each charge that the defect held. A relaxation stops, often at its first step in the second functional, once it is predicted to gain under 4 meV more in the first or 8 meV in the second, and that gain is counted. One that runs out of steps may have up to 50 meV left. The size correction (after Kumagai and Oba) uses a static permittivity of 27, from our DFT code's perturbation theory with r²SCAN. That functional gives this crystal a direct gap of only 0.46 eV, so the permittivity is a rough one, from a coarse k-mesh that avoids the points of high symmetry.", "The 4f electrons of Gd are held in the core, so any band edge, level or trapping that they would bring is left out.", "An electron that might trap itself beside it wasn't sought. Only the nearest neighbours are listed, so longer bonds may be left out.", "The remaining notes are on the crystal's structure and ground state.", "Tb is calculated as trivalent, with its 4f electrons held in the core, so their moment and levels are left out. Its PAW file is pslibrary's, regenerated with an added f projector that was set by agreement with VASP.", "With spin–orbit coupling a gap in r²SCAN is usually too narrow, so it needn't be nearer the real one than the gap without.", "The ground state's values with spin–orbit coupling are our DFT code's without it, plus the changes that VASP finds in r²SCAN, since our DFT code can't add it with our PAW files that hold 4f electrons in the core."], "caution": "The crystal's structure or ground state is in some doubt; see the notes after the results.", "values": {"host_band_gap_eV": 0.58, "stable_charges": [0], "transition_levels": []}, "structure": {"cell": {"a": 9.564}, "sites": [["Tb", "12a", 0.375, 0, 0.25], ["Cu", "12b", 0.875, 0, 0.25], ["Sb", "16c", 0.0787, 0.0787, 0.0787]], "relaxed_in": "r²SCAN", "starting_structure": "a calculated one from the Materials Project"}, "ground_state": {"method": "r²SCAN", "program": "our DFT code", "energy_above_hull_meV_per_atom": 0, "magnetic_order_without_4f_moments": "none"}, "notes_on_the_results": {"notes": ["VASP then ran HSE06 on one of the defect's structures and on the perfect cell, with the atoms held. Those are the states that were stable in r²SCAN or might become so, and the hybrid hasn't tested any other charge. The valence-band top is the perfect cell's highest level, moved by r²SCAN's step from its k-point to the true top, and the gap of 0.6 eV is HSE06's by our DFT code. These values leave out spin–orbit coupling, which narrows the ground state's gap by 0.10 eV. The 4f electrons of Tb are held in the core, so any band edge, level or trapping that they would bring is left out.", "The defect is neutral at every Fermi level, with no level found in the gap. No positive state was found to be stable in the gap. No negative state was found to be stable in the gap.", "Counting from the valence-band top, the study from r²SCAN's energies, in the same gap, has no level in the gap.", "At a charge of 0, it has 4 Cu at 2.93 Å and 8 Sb at 3.27 to 3.37 Å, where Tb had 4 Cu at 2.93 Å and 8 Sb at 3.26 to 3.36 Å.", "The remaining notes are on the crystal's structure and ground state.", "The ground state's band edges weren't searched for again with spin–orbit coupling, so its gap with that may be too wide.", "Without spin–orbit coupling, a narrow gap in r²SCAN of a compound of Sb, Te, Hg or Tl can be too wide as well as too narrow."]}, "run_times": {"this_property": ["Our DFT code, r²SCAN single point (20 atoms, 3×3×3 k-mesh): 27 s on 4 vCPUs (Intel Xeon).", "Our DFT code, HSE06 single point with band energies (20 atoms, 32 k-points, bands at 1 k-point): 5.8 min on 16 vCPUs (Intel Xeon).", "Our DFT code, r²SCAN single point with band energies (20 atoms, 4×4×4 k-mesh, bands at 4 k-points): 62 s on 4 vCPUs (Intel Xeon).", "Our DFT code, r²SCAN DFPT permittivity and Born charges with their ground state (20 atoms, 3×3×3 k-mesh): 4.4 min on 16 vCPUs (AMD EPYC).", "Our DFT code, r²SCAN DFPT Γ-point phonons with their ground state (20 atoms, 3×3×3 k-mesh): 13 min on 16 vCPUs (AMD EPYC).", "pydefect, finite-size charge corrections, 12 runs: 2 s each on 4 vCPUs (AMD EPYC), summing to 24 s.", "Its runs, timed or not, include those on the perfect crystal, and the semilocal search for the defect's structures."]}}